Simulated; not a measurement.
{"material": "amorphous SiO₂/largely crystalline HfO₂ with an oxide layer of 50% Al and 50% Ce, at 10.9×10¹⁴ cations/cm²", "family": "thinner and thicker dipole layers between amorphous silica and largely crystalline hafnia", "design": {"dopant": "Al", "codopant": "Ce", "share": 50, "cations": 12}, "added_cations_1e14_per_cm2": {"Al": 5.44, "Ce": 5.44}, "method": "Learned potentials made this structure. NEP89 quenched the two films, and PET-MAD relaxed them, and then, with every mass set to 25 u, melted the middle of the stack at 5000 K, held it at 3200 K for 4.5 ps, cooled it to 1400 K in 9 ps and then to 100 K, and relaxed it. r²SCAN at 500 eV (PAW, Γ point, dipole correction) then relaxed it for up to 12 steps, towards 0.12 eV/Å. Atoms tagged 0 stayed where the potentials put them, and those tagged 2 moved as one body. The undoped stacks' and crystalline oxides' values were calculated beforehand in the DFT code, with the same PAW files. A threshold shift is the vacuum step of a blank, which is the same stack with a layer of HfO₂, less this stack's. The blank's layer has as many cations as this one. What HSE06 adds to the blank is taken from a blank with eight. No cell was tested for whether bonds still join the silica to the hafnia.", "check_against_measurements": "At this dose the method failed its check. With La, Al and Y, mean shifts from the blank were 0.37 V off, where predicting no shift gives 0.29, though the three came out in the measured order. From the stack with no layer, which wasn't the check's zero, they were 0.20 V off. The measured values were interpolated or scaled from other doses, and the other elements and quantities are unchecked at this one. Measured with Al alone, in other stacks: +40 mV for each 10¹⁴/cm² (Suarez-Segovia et al., IEEE Electron Device Letters), and +0.12 V for 0.56 nm of its oxide (Zheng et al., IEEE Transactions on Electron Devices, 2022). No measured shift was compared for Ce.", "limits": "There is no silicon channel, gate metal or fixed charge, and the layer was put at the interface by hand. The potentials have no explicit long-range electrostatics. PET-MAD's energies favour large dipoles more than r²SCAN's do, so it probably exaggerates differences between layers. The slab's free faces can set its gap. The melt's height is fixed by an assumed volume for each oxide, which the added thickness mostly repeats.", "note": "This is one small glass. Its step scatters from glass to glass by 0.6 to 1.2 V, depending on the layer, so only the mean of many is a prediction. A state's shares are as the DFT code divides it among the atoms, and another division would give other shares.", "zero_of_the_shifts": "The blank only adds HfO₂ to HfO₂, which should shift nothing, yet its vacuum step lies 0.41 ± 0.05 V from that of the stack with no layer, for an unknown cause. So the zero of these shifts is unsure by about that much, and those from the blank were mostly more negative than the measured ones.", "threshold_shift_of_all_cells_V": {"mean": -0.475, "standard_error": 0.065, "cells": 122, "mean_from_the_stack_with_no_layer": -0.058}, "r2SCAN": {"vacuum_step_hafnia_less_silica_eV": -0.896, "slab_gap_eV": 0.67, "highest_filled_state_shares": {"O": 0.93, "Si": 0.0, "Hf": 0.02, "Ce": 0.03, "Al": 0.01}, "lowest_empty_state_shares": {"O": 0.03, "Si": 0.0, "Hf": 0.0, "Ce": 0.97, "Al": 0.0}, "threshold_shift_V": -0.908, "largest_force_left_eV_per_angstrom": 0.42, "dopants": {"Al": {"effective_coordination_number": 4.02, "oxygen_bond_angstrom": 1.786, "share_of_its_oxygens_on_Si": 0.46, "share_of_its_oxygens_on_Hf": 0.42}, "Ce": {"effective_coordination_number": 4.49, "oxygen_bond_angstrom": 2.202, "share_of_its_oxygens_on_Si": 0.5, "share_of_its_oxygens_on_Hf": 0.35}}, "Si_O_Si_bridges": 37, "oxygens_on_one_Si": 22, "O_O_bonds": 0}, "structure_from_the_learned_potentials": {"cell_angstrom": [10.5, 10.5, 30.0], "elements": "O O Si O O O O Si O O O Si O O O Si O Si Si O O O O O O O Si O Si Si O O O Si O O Si O Si O Si O O O O Si O O Si O Si O O O O Si O O Si O O Si Si O O Si Si O Si Si O O O O Hf O O O O O O O O O Hf Hf O Hf Hf O O Hf O Hf O O O Hf O Hf Hf O O O O O O Hf Hf O O O Hf Hf O O Hf O Hf O O Hf O O O Hf O O O O Hf Hf O Hf O O O Hf O O O O Hf Hf O O Ce O O Ce Ce O Al Al Ce O Al O O Al O Ce O O O Al O O O O Al O O O O Ce O", "tags": "100010011000011001001011001001101010111110011001111100111000010011110011221211122212221211122112112121212221221112121211222212211112221121112121111111111111111111111111111111111", "positions_angstrom": [[6.513, 9.049, 9.924], [10.329, 9.98, 5.427], [3.38, 1.358, 6.13], [6.757, 5.049, 8.324], [0.834, 9.468, 9.856], [6.169, 8.656, 5.627], [4.841, 9.188, 7.809], [4.473, 4.929, 13.316], [10.439, 3.776, 13.346], [3.032, 5.545, 5.202], [8.821, 7.913, 5.503], [7.364, 7.682, 6.17], [7.902, 3.769, 6.355], [8.121, 6.887, 9.992], [3.06, 1.873, 10.267], [0.332, 0.782, 6.246], [10.494, 8.426, 7.535], [4.195, 2.011, 9.12], [10.331, 9.633, 8.625], [9.469, 2.91, 8.351], [10.469, 8.91, 12.356], [4.723, 3.605, 8.951], [3.274, 5.38, 10.278], [5.318, 0.847, 9.406], [10.488, 4.592, 6.647], [1.016, 7.548, 5.236], [9.077, 2.903, 9.94], [3.54, 8.05, 5.864], [9.413, 3.357, 6.791], [5.919, 9.852, 14.599], [6.879, 2.129, 12.747], [0.295, 0.471, 7.849], [8.314, 1.57, 10.401], [10.304, 8.426, 5.905], [3.408, 8.242, 13.958], [1.853, 0.997, 5.81], [1.232, 9.063, 11.352], [10.498, 6.467, 13.46], [2.83, 1.231, 11.764], [10.424, 3.024, 10.884], [0.174, 2.484, 12.426], [9.912, 2.078, 5.923], [6.963, 6.157, 5.867], [5.877, 5.688, 10.484], [0.869, 4.965, 9.193], [3.625, 4.202, 5.968], [1.872, 6.428, 7.368], [2.217, 10.231, 11.89], [7.77, 8.296, 9.256], [4.044, 9.135, 10.338], [4.655, 4.606, 10.303], [0.804, 8.597, 15.07], [3.558, 1.579, 7.737], [3.666, 2.724, 5.279], [4.822, 3.942, 11.852], [5.125, 9.713, 9.327], [4.226, 1.231, 12.503], [4.324, 0.111, 5.663], [2.386, 6.914, 5.884], [5.187, 4.408, 6.336], [7.48, 7.823, 7.77], [10.33, 8.03, 13.766], [4.714, 9.126, 6.208], [2.556, 3.998, 7.192], [8.232, 4.271, 10.307], [7.328, 5.474, 9.767], [8.41, 6.823, 17.267], [1.778, 2.235, 12.473], [6.7, 4.818, 6.713], [1.29, 4.928, 7.603], [3.055, 5.57, 12.934], [8.879, 9.46, 9.305], [6.393, 5.673, 24.734], [1.143, 8.427, 22.973], [2.723, 7.691, 15.778], [1.134, 5.699, 22.782], [1.153, 4.574, 19.058], [9.955, 1.768, 20.542], [1.102, 9.725, 19.191], [4.646, 8.429, 22.961], [4.645, 0.454, 22.776], [6.393, 0.423, 24.729], [6.33, 9.779, 21.156], [2.89, 5.674, 24.728], [9.895, 9.547, 23.271], [8.141, 1.71, 24.366], [2.839, 4.547, 21.121], [8.142, 6.959, 24.363], [1.193, 0.697, 20.626], [2.95, 9.806, 21.039], [9.756, 7.084, 20.607], [4.643, 1.712, 24.36], [4.641, 3.177, 22.971], [4.698, 0.775, 20.705], [8.361, 4.298, 19.248], [9.892, 8.112, 24.798], [2.964, 8.901, 17.264], [8.216, 0.661, 20.615], [6.39, 8.114, 24.785], [2.911, 8.58, 19.302], [4.642, 6.964, 24.355], [7.281, 0.289, 14.691], [6.39, 2.864, 24.795], [6.288, 4.538, 20.889], [1.138, 3.175, 22.97], [9.89, 5.67, 24.734], [8.148, 8.424, 22.973], [9.949, 8.606, 19.342], [9.888, 4.294, 23.263], [9.889, 2.862, 24.791], [2.777, 7.096, 20.8], [6.519, 1.772, 20.859], [8.147, 5.732, 20.628], [2.889, 4.295, 23.263], [4.724, 10.017, 19.078], [2.896, 8.113, 24.784], [2.878, 3.28, 19.381], [9.896, 0.421, 24.742], [6.633, 3.203, 19.209], [4.66, 7.476, 19.153], [2.89, 2.863, 24.79], [2.896, 9.546, 23.259], [8.148, 0.448, 22.785], [4.644, 5.699, 22.778], [9.923, 9.78, 21.121], [1.141, 1.71, 24.362], [2.897, 0.422, 24.727], [1.095, 7.137, 18.831], [9.304, 8.227, 17.229], [4.028, 4.985, 18.945], [6.341, 8.525, 19.577], [6.392, 4.295, 23.265], [8.139, 3.17, 22.971], [1.139, 6.961, 24.362], [3.451, 3.198, 17.198], [7.537, 6.36, 15.988], [8.14, 5.698, 22.781], [1.065, 5.876, 20.68], [1.44, 1.879, 18.844], [8.126, 9.588, 19.277], [1.138, 0.452, 22.781], [9.922, 4.679, 21.232], [6.399, 9.546, 23.26], [4.554, 6.0, 20.621], [5.915, 8.498, 15.477], [4.473, 6.177, 16.186], [1.397, 5.448, 11.307], [5.515, 6.16, 13.635], [6.438, 7.065, 20.936], [7.876, 0.468, 12.266], [4.396, 1.139, 17.057], [4.685, 2.224, 19.204], [5.227, 2.506, 13.017], [5.93, 6.763, 15.328], [9.962, 2.811, 18.402], [6.37, 1.23, 17.01], [0.852, 5.676, 17.665], [4.673, 0.286, 15.114], [2.893, 1.852, 20.921], [9.732, 9.311, 15.867], [9.597, 5.73, 17.337], [9.661, 4.512, 15.207], [9.398, 0.37, 16.51], [8.964, 8.632, 14.411], [1.979, 7.622, 11.377], [4.497, 4.689, 17.221], [8.08, 1.785, 18.817], [8.54, 2.915, 15.92], [5.913, 9.457, 12.986], [6.09, 4.089, 17.558], [7.925, 1.236, 16.089], [4.727, 3.648, 14.262], [0.454, 3.823, 16.674], [7.668, 6.984, 18.716], [1.689, 6.137, 16.248], [4.261, 8.031, 12.197], [9.782, 1.21, 12.82]]}, "structure_after_r2SCAN": {"cell_angstrom": [10.5, 10.5, 30.0], "elements": "O O Si O O O O Si O O O Si O O O Si O Si Si O O O O O O O Si O Si Si O O O Si O O Si O Si O Si O O O O Si O O Si O Si O O O O Si O O Si O O Si Si O O Si Si O Si Si O O O O Hf O O O O O O O O O Hf Hf O Hf Hf O O Hf O Hf O O O Hf O Hf Hf O O O O O O Hf Hf O O O Hf Hf O O Hf O Hf O O Hf O O O Hf O O O O Hf Hf O Hf O O O Hf O O O O Hf Hf O O Ce O O Ce Ce O Al Al Ce O Al O O Al O Ce O O O Al O O O O Al O O O O Ce O", "tags": "100010011000011001001011001001101010111110011001111100111000010011110011221211122212221211122112112121212221221112121211222212211112221121112121111111111111111111111111111111111", "positions_angstrom": [[6.488, 9.013, 9.908], [10.329, 9.98, 5.427], [3.38, 1.358, 6.13], [6.757, 5.049, 8.324], [0.989, 9.553, 9.712], [6.169, 8.656, 5.627], [4.841, 9.188, 7.809], [4.095, 4.747, 13.178], [10.426, 3.97, 12.99], [3.032, 5.545, 5.202], [8.821, 7.913, 5.503], [7.364, 7.682, 6.17], [7.902, 3.769, 6.355], [8.104, 6.849, 9.99], [3.048, 1.85, 10.25], [0.332, 0.782, 6.246], [10.494, 8.426, 7.535], [4.195, 2.01, 9.117], [10.331, 9.633, 8.625], [9.469, 2.91, 8.351], [10.378, 9.195, 12.042], [4.723, 3.605, 8.951], [3.382, 5.613, 10.363], [5.341, 0.86, 9.384], [10.488, 4.592, 6.647], [1.016, 7.548, 5.236], [9.093, 2.813, 9.93], [3.54, 8.05, 5.864], [9.413, 3.357, 6.791], [5.594, 9.521, 14.324], [6.94, 2.29, 12.923], [0.295, 0.471, 7.849], [8.264, 1.538, 10.473], [10.304, 8.426, 5.905], [3.254, 7.917, 13.61], [1.853, 0.997, 5.81], [1.282, 9.145, 11.217], [10.136, 6.611, 12.488], [2.897, 1.206, 11.754], [10.518, 2.776, 10.749], [0.245, 2.506, 12.368], [9.912, 2.078, 5.923], [6.963, 6.157, 5.867], [5.956, 5.519, 10.564], [0.866, 4.925, 9.177], [3.625, 4.202, 5.968], [1.872, 6.428, 7.368], [2.278, 10.217, 11.872], [7.762, 8.264, 9.266], [3.962, 9.188, 10.22], [4.61, 4.616, 10.288], [0.369, 8.252, 14.581], [3.558, 1.579, 7.737], [3.666, 2.724, 5.279], [4.595, 3.82, 11.786], [5.135, 9.731, 9.3], [4.362, 1.193, 12.382], [4.324, 0.111, 5.663], [2.386, 6.914, 5.884], [5.187, 4.408, 6.336], [7.48, 7.823, 7.77], [10.013, 8.056, 13.161], [4.714, 9.126, 6.208], [2.556, 3.998, 7.192], [8.338, 4.238, 10.306], [7.367, 5.405, 9.774], [7.916, 6.314, 16.682], [1.82, 2.158, 12.526], [6.7, 4.818, 6.713], [1.29, 4.928, 7.603], [2.612, 5.27, 12.934], [8.918, 9.388, 9.362], [5.8, 5.183, 24.081], [0.55, 7.937, 22.32], [2.287, 7.244, 15.237], [0.542, 5.209, 22.129], [0.665, 4.181, 18.398], [9.327, 1.293, 19.971], [0.542, 9.294, 18.554], [4.054, 7.939, 22.308], [4.053, -0.036, 22.123], [5.8, -0.067, 24.076], [5.757, 9.297, 20.498], [2.298, 5.184, 24.075], [9.303, 9.057, 22.618], [7.548, 1.22, 23.713], [2.273, 4.084, 20.467], [7.549, 6.469, 23.71], [0.606, 0.241, 20.01], [2.335, 9.334, 20.43], [9.166, 6.612, 19.938], [4.05, 1.222, 23.707], [4.049, 2.688, 22.318], [4.092, 0.301, 20.096], [7.669, 3.847, 18.612], [9.3, 7.622, 24.145], [2.457, 8.499, 16.677], [7.61, 0.144, 19.983], [5.798, 7.624, 24.132], [2.328, 8.11, 18.72], [4.05, 6.474, 23.702], [6.882, 0.049, 14.512], [5.798, 2.374, 24.142], [5.686, 4.055, 20.262], [0.546, 2.685, 22.317], [9.297, 5.18, 24.081], [7.556, 7.934, 22.32], [9.396, 8.163, 18.697], [9.295, 3.804, 22.61], [9.297, 2.372, 24.138], [2.195, 6.619, 20.176], [5.942, 1.281, 20.199], [7.534, 5.283, 19.998], [2.296, 3.805, 22.61], [4.071, 9.528, 18.507], [2.303, 7.624, 24.132], [2.321, 2.836, 18.762], [9.303, -0.068, 24.089], [5.985, 2.683, 18.559], [4.07, 7.0, 18.531], [2.297, 2.373, 24.137], [2.303, 9.056, 22.606], [7.556, -0.042, 22.132], [4.051, 5.209, 22.125], [9.332, 9.298, 20.461], [0.548, 1.22, 23.709], [2.304, -0.068, 24.074], [0.531, 6.712, 18.187], [8.808, 7.694, 16.575], [3.578, 4.468, 18.284], [5.741, 8.053, 18.914], [5.8, 3.805, 22.612], [7.546, 2.681, 22.318], [0.547, 6.471, 23.709], [2.843, 2.7, 16.6], [7.068, 5.853, 15.395], [7.547, 5.208, 22.128], [0.482, 5.441, 20.04], [0.81, 1.49, 18.296], [7.54, 9.1, 18.61], [0.545, -0.038, 22.128], [9.359, 4.159, 20.501], [5.806, 9.057, 22.607], [3.986, 5.507, 19.971], [5.678, 8.202, 15.276], [3.997, 5.808, 15.682], [1.119, 5.475, 11.284], [5.178, 5.966, 13.268], [5.867, 6.596, 20.279], [7.848, 0.479, 12.414], [3.695, 0.534, 16.575], [4.065, 1.746, 18.619], [5.24, 2.507, 13.004], [5.484, 6.498, 14.956], [9.396, 2.542, 18.023], [5.699, 0.546, 16.75], [0.338, 5.234, 16.989], [4.245, -0.134, 14.66], [2.299, 1.381, 20.314], [9.287, 8.921, 15.39], [9.069, 5.197, 16.796], [8.959, 3.771, 14.735], [8.953, -0.158, 16.249], [8.608, 8.634, 13.755], [1.869, 7.643, 11.288], [3.966, 4.13, 16.503], [7.536, 1.288, 18.142], [8.007, 2.353, 15.796], [5.726, 9.118, 12.738], [5.525, 3.459, 16.842], [7.407, 0.704, 16.225], [4.455, 3.539, 14.198], [-0.078, 3.37, 16.047], [7.092, 6.507, 18.066], [1.214, 5.7, 15.621], [4.192, 7.766, 11.828], [9.69, 1.459, 13.035]]}, "run_times": ["melt and quench of 2 cells with the learned potential PET-MAD, 64 runs (177 atoms): 2,208 to 4,843 s each on 4 vCPUs (AMD EPYC, Intel Xeon).", "r²SCAN relaxation, 127 runs (177 atoms): 506 to 12,526 s each on 16 vCPUs (AMD EPYC, Intel Xeon).", "HSE06 single point, 4 runs (177 atoms): 598 to 713 s each on 16 vCPUs (AMD EPYC).", "r²SCAN relaxation, with no result as it passed its time limit: 21,604 s on 16 vCPUs (AMD EPYC)."]}